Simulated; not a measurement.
{"series": "Ions by the loss of OH from Te(OH)X, in the gas", "what_changes": "the ligand X", "about": "These values are gathered from the members' own records, and the series may have further members that aren't given here. A pair of members is compared in the methods that have both. The methods disagree on it if two put it in opposite orders, each by more than any stated margin, and it's otherwise too close to tell if one is within that margin. Signs are counted likewise. A percentage is null where the mean size is within the margin. Agreement between methods doesn't show that they're right.", "quantities": [{"quantity": "the threshold at 0 K of dissociative attachment, with the electron on what is lost, in eV", "methods_and_checks": ["A threshold is the least energy that an electron has to bring for the parts at rest, with no barrier or resonance calculated, and a negative one means that the step gives out energy. Single points in PySCF, in a triple-zeta basis with diffuse functions (quadruple zeta for CCSD(T)), on ωB97X-D3(BJ) structures, with a shared spin–orbit shift and, unless the value is vertical, zero-point energy. A member may never have been made. Each ion has the lowest form that any start reached. Other isomers weren't searched for, and may lie lower. Thresholds of attachment aren't checked against measurements."], "members": [{"member": "e⁻ + Te(NMe2)(OH) → Te(NMe2) + OH⁻ (X = NMe2, dimethylamido)", "ωB97M-V": 1.01, "PBE0-D3(BJ)": 1.03, "r²SCAN-D4": 0.98, "B2GP-PLYP-D3(BJ)": 0.93, "CCSD(T)": 1.02}, {"member": "e⁻ + Te(NEt2)(OH) → Te(NEt2) + OH⁻ (X = NEt2, diethylamido)", "ωB97M-V": 1.0, "PBE0-D3(BJ)": 1.03, "r²SCAN-D4": 0.97, "B2GP-PLYP-D3(BJ)": 0.92, "CCSD(T)": 1.0}, {"member": "e⁻ + Te(OH)2 → Te(OH) + OH⁻ (X = OH, hydroxo)", "ωB97M-V": 1.11, "PBE0-D3(BJ)": 1.19, "r²SCAN-D4": 1.16, "B2GP-PLYP-D3(BJ)": 1.07, "CCSD(T)": 1.12}, {"member": "e⁻ + Te(OH)(OMe) → Te(OMe) + OH⁻ (X = OMe, methoxo)", "ωB97M-V": 1.12, "PBE0-D3(BJ)": 1.19, "r²SCAN-D4": 1.15, "B2GP-PLYP-D3(BJ)": 1.07, "CCSD(T)": 1.13}, {"member": "e⁻ + Te(OH)(OEt) → Te(OEt) + OH⁻ (X = OEt, ethoxo)", "ωB97M-V": 1.12, "PBE0-D3(BJ)": 1.19, "r²SCAN-D4": 1.15, "B2GP-PLYP-D3(BJ)": 1.08, "CCSD(T)": 1.14}, {"member": "e⁻ + Te(OH)(OiPr) → Te(OiPr) + OH⁻ (X = OiPr, isopropoxo)", "ωB97M-V": 1.12, "PBE0-D3(BJ)": 1.18, "r²SCAN-D4": 1.15, "B2GP-PLYP-D3(BJ)": 1.07, "CCSD(T)": 1.13}, {"member": "e⁻ + Te(OH)(OtBu) → Te(OtBu) + OH⁻ (X = OtBu, tert-butoxo)", "ωB97M-V": 1.13, "PBE0-D3(BJ)": 1.19, "r²SCAN-D4": 1.16, "B2GP-PLYP-D3(BJ)": 1.08, "CCSD(T)": 1.13}], "agreement": {"margin": 0.05, "all methods": {"on_each_member's_sign": {"agree": 7, "disagree": 0}, "on_each_pair's_order": {"agree": 10, "disagree": 0, "too_close_to_tell": 11}}, "PBE0-D3(BJ) against ωB97M-V": {"on_each_member's_sign": {"agree": 7, "disagree": 0}, "on_each_pair's_order": {"agree": 10, "disagree": 0, "too_close_to_tell": 11}, "mean_difference": 0.0557, "mean_absolute_difference_as_percent_of_the_mean_size": 5.1, "mean_absolute_difference_in_changes_between_members_as_percent_of_their_mean_size": 43.5}, "r²SCAN-D4 against ωB97M-V": {"on_each_member's_sign": {"agree": 7, "disagree": 0}, "on_each_pair's_order": {"agree": 10, "disagree": 0, "too_close_to_tell": 11}, "mean_difference": 0.0157, "mean_absolute_difference_as_percent_of_the_mean_size": 3.0, "mean_absolute_difference_in_changes_between_members_as_percent_of_their_mean_size": 58.1}, "B2GP-PLYP-D3(BJ) against ωB97M-V": {"on_each_member's_sign": {"agree": 7, "disagree": 0}, "on_each_pair's_order": {"agree": 10, "disagree": 0, "too_close_to_tell": 11}, "mean_difference": -0.0557, "mean_absolute_difference_as_percent_of_the_mean_size": 5.1, "mean_absolute_difference_in_changes_between_members_as_percent_of_their_mean_size": 32.3}, "CCSD(T) against ωB97M-V": {"on_each_member's_sign": {"agree": 7, "disagree": 0}, "on_each_pair's_order": {"agree": 10, "disagree": 0, "too_close_to_tell": 11}, "mean_difference": 0.00857, "mean_absolute_difference_as_percent_of_the_mean_size": 0.8, "mean_absolute_difference_in_changes_between_members_as_percent_of_their_mean_size": 12.9}}}, {"quantity": "the threshold at 0 K of dissociative ionisation, in eV", "methods_and_checks": ["A threshold is the least energy that an electron has to bring for the parts at rest, with no barrier or resonance calculated, and a negative one means that the step gives out energy. Single points in PySCF, in a triple-zeta basis with diffuse functions (quadruple zeta for CCSD(T)), on ωB97X-D3(BJ) structures, with a shared spin–orbit shift and, unless the value is vertical, zero-point energy. A member may never have been made. Each ion has the lowest form that any start reached. Other isomers weren't searched for, and may lie lower. The check that follows covers only the members that are marked as within it. On 16 measured thresholds of dissociative ionisation (of halomethanes, three hydrides and three carbonyls), ωB97M-V is off by a mean of 0.25 eV (2.1%), which passes the limit of 3% that was set beforehand, as do its trends."], "members": [{"member": "e⁻ + Te(NMe2)(OH) → Te(NMe2)⁺ + OH + 2 e⁻ (X = NMe2, dimethylamido)", "note": "In ωB97M-V, Te(NMe2)⁺ is a mixture of spins (⟨S²⟩ is 0.24, against 0.00 for a pure singlet), and no energy is corrected for that.", "ωB97M-V": 10.23, "PBE0-D3(BJ)": 10.1, "r²SCAN-D4": 10.04, "B2GP-PLYP-D3(BJ)": 10.08, "CCSD(T)": 10.14}, {"member": "e⁻ + Te(NEt2)(OH) → Te(NEt2)⁺ + OH + 2 e⁻ (X = NEt2, diethylamido)", "note": "The triplet of Te(NEt2)⁺ lies too close to its singlet to be sure of its spin. In ωB97M-V, Te(NEt2)⁺ is a mixture of spins (⟨S²⟩ is 0.25, against 0.00 for a pure singlet), and no energy is corrected for that.", "ωB97M-V": 10.04, "PBE0-D3(BJ)": 9.87, "r²SCAN-D4": 9.81, "B2GP-PLYP-D3(BJ)": 9.9, "CCSD(T)": 9.98}, {"member": "e⁻ + Te(OH)2 → Te(OH)⁺ + OH + 2 e⁻ (X = OH, hydroxo)", "ωB97M-V": 11.43, "PBE0-D3(BJ)": 11.35, "r²SCAN-D4": 11.32, "B2GP-PLYP-D3(BJ)": 11.35, "CCSD(T)": 11.48}, {"member": "e⁻ + Te(OH)(OMe) → Te(OMe)⁺ + OH + 2 e⁻ (X = OMe, methoxo)", "ωB97M-V": 11.17, "PBE0-D3(BJ)": 11.06, "r²SCAN-D4": 11.01, "B2GP-PLYP-D3(BJ)": 11.05, "CCSD(T)": 11.21}, {"member": "e⁻ + Te(OH)(OiPr) → Te(OiPr)⁺ + OH + 2 e⁻ (X = OiPr, isopropoxo)", "ωB97M-V": 10.89, "PBE0-D3(BJ)": 10.75, "r²SCAN-D4": 10.69, "B2GP-PLYP-D3(BJ)": 10.77, "CCSD(T)": 10.96}, {"member": "e⁻ + Te(OH)(OtBu) → Te(OtBu)⁺ + OH + 2 e⁻ (X = OtBu, tert-butoxo)", "ωB97M-V": 10.79, "PBE0-D3(BJ)": 10.64, "r²SCAN-D4": 10.57, "B2GP-PLYP-D3(BJ)": 10.66, "CCSD(T)": 10.85}], "agreement": {"margin": 0.05, "all methods": {"on_each_member's_sign": {"agree": 6, "disagree": 0}, "on_each_pair's_order": {"agree": 15, "disagree": 0}}, "PBE0-D3(BJ) against ωB97M-V": {"on_each_member's_sign": {"agree": 6, "disagree": 0}, "on_each_pair's_order": {"agree": 15, "disagree": 0}, "mean_difference": -0.13, "mean_absolute_difference_as_percent_of_the_mean_size": 1.2, "mean_absolute_difference_in_changes_between_members_as_percent_of_their_mean_size": 5.9}, "r²SCAN-D4 against ωB97M-V": {"on_each_member's_sign": {"agree": 6, "disagree": 0}, "on_each_pair's_order": {"agree": 15, "disagree": 0}, "mean_difference": -0.185, "mean_absolute_difference_as_percent_of_the_mean_size": 1.7, "mean_absolute_difference_in_changes_between_members_as_percent_of_their_mean_size": 8.0}, "B2GP-PLYP-D3(BJ) against ωB97M-V": {"on_each_member's_sign": {"agree": 6, "disagree": 0}, "on_each_pair's_order": {"agree": 15, "disagree": 0}, "mean_difference": -0.123, "mean_absolute_difference_as_percent_of_the_mean_size": 1.1, "mean_absolute_difference_in_changes_between_members_as_percent_of_their_mean_size": 4.3}, "CCSD(T) against ωB97M-V": {"on_each_member's_sign": {"agree": 6, "disagree": 0}, "on_each_pair's_order": {"agree": 15, "disagree": 0}, "mean_difference": 0.0117, "mean_absolute_difference_as_percent_of_the_mean_size": 0.6, "mean_absolute_difference_in_changes_between_members_as_percent_of_their_mean_size": 11.9}}}, {"quantity": "the threshold at 0 K of dissociative attachment, with the electron on what remains, in eV", "methods_and_checks": ["A threshold is the least energy that an electron has to bring for the parts at rest, with no barrier or resonance calculated, and a negative one means that the step gives out energy. Single points in PySCF, in a triple-zeta basis with diffuse functions (quadruple zeta for CCSD(T)), on ωB97X-D3(BJ) structures, with a shared spin–orbit shift and, unless the value is vertical, zero-point energy. A member may never have been made. Each ion has the lowest form that any start reached. Other isomers weren't searched for, and may lie lower. Thresholds of attachment aren't checked against measurements."], "members": [{"member": "e⁻ + Te(NMe2)(OH) → Te(NMe2)⁻ + OH (X = NMe2, dimethylamido)", "ωB97M-V": 1.1, "PBE0-D3(BJ)": 1.08, "r²SCAN-D4": 1.07, "B2GP-PLYP-D3(BJ)": 1.13, "CCSD(T)": 1.12}, {"member": "e⁻ + Te(NEt2)(OH) → Te(NEt2)⁻ + OH (X = NEt2, diethylamido)", "ωB97M-V": 1.05, "PBE0-D3(BJ)": 1.03, "r²SCAN-D4": 1.02, "B2GP-PLYP-D3(BJ)": 1.08, "CCSD(T)": 1.07}, {"member": "e⁻ + Te(OH)2 → Te(OH)⁻ + OH (X = OH, hydroxo)", "ωB97M-V": 1.04, "PBE0-D3(BJ)": 1.02, "r²SCAN-D4": 1.05, "B2GP-PLYP-D3(BJ)": 1.07, "CCSD(T)": 1.09}, {"member": "e⁻ + Te(OH)(OMe) → Te(OMe)⁻ + OH (X = OMe, methoxo)", "ωB97M-V": 0.96, "PBE0-D3(BJ)": 0.93, "r²SCAN-D4": 0.96, "B2GP-PLYP-D3(BJ)": 1.0, "CCSD(T)": 1.02}, {"member": "e⁻ + Te(OH)(OiPr) → Te(OiPr)⁻ + OH (X = OiPr, isopropoxo)", "ωB97M-V": 0.95, "PBE0-D3(BJ)": 0.94, "r²SCAN-D4": 0.97, "B2GP-PLYP-D3(BJ)": 1.0, "CCSD(T)": 1.01}, {"member": "e⁻ + Te(OH)(OtBu) → Te(OtBu)⁻ + OH (X = OtBu, tert-butoxo)", "ωB97M-V": 1.0, "PBE0-D3(BJ)": 0.99, "r²SCAN-D4": 1.01, "B2GP-PLYP-D3(BJ)": 1.05, "CCSD(T)": 1.05}], "agreement": {"margin": 0.05, "all methods": {"on_each_member's_sign": {"agree": 6, "disagree": 0}, "on_each_pair's_order": {"agree": 5, "disagree": 0, "too_close_to_tell": 10}}, "PBE0-D3(BJ) against ωB97M-V": {"on_each_member's_sign": {"agree": 6, "disagree": 0}, "on_each_pair's_order": {"agree": 8, "disagree": 0, "too_close_to_tell": 7}, "mean_difference": -0.0183, "mean_absolute_difference_as_percent_of_the_mean_size": 1.8, "mean_absolute_difference_in_changes_between_members_as_percent_of_their_mean_size": 12.3}, "r²SCAN-D4 against ωB97M-V": {"on_each_member's_sign": {"agree": 6, "disagree": 0}, "on_each_pair's_order": {"agree": 6, "disagree": 0, "too_close_to_tell": 9}, "mean_difference": -0.00333, "mean_absolute_difference_as_percent_of_the_mean_size": 1.6, "mean_absolute_difference_in_changes_between_members_as_percent_of_their_mean_size": 35.8}, "B2GP-PLYP-D3(BJ) against ωB97M-V": {"on_each_member's_sign": {"agree": 6, "disagree": 0}, "on_each_pair's_order": {"agree": 8, "disagree": 0, "too_close_to_tell": 7}, "mean_difference": 0.0383, "mean_absolute_difference_as_percent_of_the_mean_size": 3.8, "mean_absolute_difference_in_changes_between_members_as_percent_of_their_mean_size": 16.0}, "CCSD(T) against ωB97M-V": {"on_each_member's_sign": {"agree": 6, "disagree": 0}, "on_each_pair's_order": {"agree": 6, "disagree": 0, "too_close_to_tell": 9}, "mean_difference": 0.0433, "mean_absolute_difference_as_percent_of_the_mean_size": 4.3, "mean_absolute_difference_in_changes_between_members_as_percent_of_their_mean_size": 30.2}}}]}